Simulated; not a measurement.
{"formula": "Fr2PbI2Cl2", "space_group": "I4/mmm", "property": "electric field gradients and quadrupole couplings", "method": {"name": "r²SCAN+rVV10", "program": "dft", "known_error": "In our tests on 74 crystals, 83 quadrupole couplings of various elements lay typically 10% from the measured ones, and within 25% four times in five, though small ones can be far off."}, "notes": ["The gradients are for atoms at rest. Vzz is the tensor's principal value of largest size. A coupling is the size of eQVzz/h, for the isotope's tabulated quadrupole moment Q (Stone, IAEA, INDC(NDS)-0833, 2021).", "Spin–orbit coupling is left out, which can move the gradients at and beside Pb and I. In our tests it moved some heavy elements' by next to nothing, and Bi's in Bi₂Se₃ by over half.", "We haven't compared a gradient at Fr and Pb with measurement, so the known error doesn't cover it.", "The remaining notes are on the crystal's structure and ground state.", "Nearly all the compounds of Fr from which the hull is built are copies of like elements' compounds, so a missing competing phase is likelier than usual.", "Without spin–orbit coupling, the gap in r²SCAN+rVV10 of a halide of Tl or Pb is typically about 10% too narrow.", "With spin–orbit coupling a gap in r²SCAN+rVV10 is usually too narrow, so it needn't be nearer the real one than the gap without."], "structure": {"cell": {"a": 5.673, "c": 19.113}, "sites": [["Fr", "4e", 0, 0, 0.3707], ["Pb", "2a", 0, 0, 0], ["I", "4e", 0, 0, 0.1677], ["Cl", "4c", 0, 0.5, 0]], "relaxed_in": "r²SCAN+rVV10", "starting_structure": "a guess, made by putting other elements into another crystal's structure, with its cell estimated from like compounds, by learned potentials and a fit to DFT's volumes"}, "values": {"sites": {"Fr": {"Vzz_1e21_V_per_m2": 1.14, "asymmetry": 0.0}, "Pb": {"Vzz_1e21_V_per_m2": -16.1, "asymmetry": 0.0}, "I": {"Vzz_1e21_V_per_m2": 16.3, "asymmetry": 0.0, "isotope": "127I", "quadrupole_coupling_size_MHz": 271, "highest_NQR_line_MHz": 81.3}, "Cl": {"Vzz_1e21_V_per_m2": 8.39, "asymmetry": 0.2, "Vzz_axis": "at right angles to c (towards a neighbouring Pb)", "isotope": "35Cl", "quadrupole_coupling_size_MHz": 16.6, "highest_NQR_line_MHz": 8.34}}}, "ground_state": {"method": "r²SCAN+rVV10", "program": "dft", "energy_above_hull_meV_per_atom": 0, "magnetic_order": "none"}, "notes_on_the_results": {"notes": ["By Löwdin's projections, Cl's p orbital along the axis of Vzz holds 1.71 electrons, and the two across it 1.94 each on average. These counts move charge from anions to cations, so they compare only between sites with like neighbours, and to about 0.03 electron. In our tests such counts followed large changes of a gradient, but not always those of about 10%."]}, "run_times": {"this_property": ["r²SCAN+rVV10 single point with electric field gradients (7 atoms, 147 k-points): 41 s on 4 vCPUs (Intel Xeon).", "r²SCAN+rVV10 single point (7 atoms, 147 k-points): 48 s on 4 vCPUs (Intel Xeon).", "Together these used 5.9 vCPU-minutes."]}}